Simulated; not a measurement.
{"formula": "SrNb4O6", "space_group": "P4/mmm", "property": "surface energy and work function", "of": {"face": "(1 0 0)", "terminations": ["SrNbO3, with Nb3O3 at 2.09 Å beneath it as cut", "Nb3O3, with SrNbO3 at 2.09 Å beneath it as cut"]}, "method": {"name": "r²SCAN on a slab", "program": "dft", "known_error": "In our r²SCAN tests, work functions were 0.2 eV too low on average and up to 0.7 (37 faces of 16 crystals), and five elements' mean surface energies within 21% of measurement; compounds' are untested."}, "notes": ["The surface stress is rough: in our test on one face of a metal, it went from 0.8 to 1.9 N/m with the mesh and the thickness.", "The cut breaks 11.8 Nb–Nb (2.85 to 2.99 Å), 11.8 Sr–O (2.78 to 2.95 Å) and 8.9 Nb–O (2.09 Å) bonds per nm², for the two new faces together.", "The slab's two sides differ, so its energy and stress are their means, and any pair of numbers is in the order of the terminations.", "The slab is bare and stoichiometric. A learned potential (PET-OMat) chose its cut and starting positions, from which r²SCAN relaxed it, with its middle held. A reconstruction may have been missed, and no other thickness was tried."], "caution": "The crystal's structure or ground state is in some doubt; see the notes after the results.", "structure": {"cell": {"a": 4.172, "c": 16.238}, "sites": [["Sr", "2g", 0, 0, 0.125], ["Nb", "1c", 0.5, 0.5, 0], ["Nb", "1d", 0.5, 0.5, 0.5], ["Nb", "2h", 0.5, 0.5, 0.2485], ["Nb", "4i", 0, 0.5, 0.3685], ["O", "2e", 0, 0.5, 0.5], ["O", "2f", 0, 0.5, 0], ["O", "2g", 0, 0, 0.3738], ["O", "2h", 0.5, 0.5, 0.119], ["O", "4i", 0, 0.5, 0.2378]], "relaxed_in": "r²SCAN", "starting_structure": "a calculated one from the Materials Project", "slab": {"atoms": 66, "thickness_A": 12.5, "surface_cell": {"a": 4.17, "b": 16.24, "gamma": 90.0}}}, "values": {"mean_surface_energy_J_per_m2": 1.4, "work_function_eV": [1.95, 2.92], "mean_tensile_surface_stress_averaged_over_directions_N_per_m": 2.5, "outer_atoms_move_out_from_slab_middle_A": [{"Sr": -0.33, "Nb": -0.06, "O": {"least": -0.16, "greatest": 0.06}}, {"Nb": {"least": -0.29, "greatest": 0.01}, "O": {"least": -0.31, "greatest": 0.44}}]}, "ground_state": {"method": "r²SCAN", "program": "dft", "energy_above_hull_meV_per_atom": 12, "magnetic_order": "none"}, "notes_on_the_results": {"notes": ["The remaining notes are on the crystal's structure and ground state.", "Another structure of this formula, in space group P4/mmm too but with its atoms arranged differently, lies 7 meV per atom below the crystal."]}, "run_times": {"this_property": ["The learned potential PET-OMat, first guess at the structure, which DFT may not use (22 atoms): 5 s on 4 vCPUs (AMD EPYC).", "The learned potential PET-OMat, screening and relaxations of candidate slabs, 4 runs: from 33 s (at most 112 atoms, 1 face) to 5.5 min (at most 112 atoms, 12 faces) on 16 vCPUs (AMD EPYC), summing to 8.9 min.", "r²SCAN relaxation in a fixed cell, 3 runs (cell with vacuum): from 50 s (44 atoms, 49 k-points, 5 steps) to 3.5 min (66 atoms, 27 k-points, 9 steps) on 16 vCPUs (AMD EPYC), summing to 5.5 min.", "r²SCAN single point, 6 runs: from 23 s (22 atoms, 832 k-points) to 3.7 min (66 atoms, 52 k-points, cell with vacuum) on 16 vCPUs (AMD EPYC), summing to 7.8 min.", "Together these used 5.9 vCPU-hours.", "These runs were for 3 cuts of its faces together."]}}